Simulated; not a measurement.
{"formula": "Na2LiLaCl6", "space_group": "R3", "property": "relaxed structure and formation energy", "method": {"name": "r²SCAN+rVV10", "program": "dft"}, "notes": ["A learned potential took the relaxation's first steps, and DFT finished it. No distortion of lower symmetry was looked for, except any that an order of spins or orbitals brings, so the crystal may be unstable against one.", "The hull is built from a list of measured and predicted phases of these elements, in the same method. Most of those were relaxed by a learned potential and then loosely by DFT, which in a few left the potential's cell as it was.", "A label such as Na1 counts that element's sites, in the structure's order.", "The formation energy is relative to bcc Na, bcc Li, double hcp La and Cl₂ molecules.", "The gap of a halide in r²SCAN+rVV10 is typically 25 to 35% too narrow, by our tests."], "values": {"formation_energy_eV_per_atom": -2.358, "energy_above_hull_meV_per_atom": 74, "cohesive_energy_eV_per_atom": 3.96, "band_gap_eV": 5.22, "gap_is_direct": true, "least_direct_gap_eV": 5.22, "density_g_per_cm3": 2.66, "volume_Å3_per_atom": 25.3, "magnetic_order": "none", "dimensions_of_bonding": 3, "is_polar": true, "nearest_neighbours_Å": {"Li–Cl": 2.56, "Na–Cl": 2.7, "La–Cl": 2.76}, "neighbours": {"Na1": "6 Cl (3 at 2.75 and 3 at 2.84 Å) [NaCl₆ octahedron, angles 77 to 103°]", "Na2": "6 Cl (3 at 2.70 and 3 at 2.87 Å) [NaCl₆ octahedron, angles 81 to 104°]", "Li": "6 Cl (3 at 2.56 and 3 at 2.70 Å) [LiCl₆ octahedron, angles 81 to 99°]", "La": "6 Cl (3 at 2.76 and 3 at 2.82 Å) [LaCl₆ octahedron, angles 83 to 98°]", "Cl1": "1 Li at 2.56 Å, 2 Na at 2.75 and 2.87 Å and 1 La at 2.82 Å", "Cl2": "1 Li at 2.70 Å, 2 Na at 2.70 and 2.84 Å and 1 La at 2.76 Å"}, "shortest_distances_of_other_pairs_Å": {"Na–La": 3.7, "Na–Li": 3.77}, "lowest_mixture_of_other_formulas": [{"formula": "LaCl3", "space_group": "P6_3/m", "share_of_atoms": 0.4, "formation_energy_eV_per_atom": -2.871, "structure_is_from": "the Materials Project"}, {"formula": "NaCl", "space_group": "Fm-3m", "share_of_atoms": 0.4, "formation_energy_eV_per_atom": -2.147, "structure_is_from": "the Materials Project"}, {"formula": "LiCl", "space_group": "Fm-3m", "share_of_atoms": 0.2, "formation_energy_eV_per_atom": -2.126, "structure_is_from": "the Materials Project"}], "energy_above_that_mixture_meV_per_atom": 74}, "structure": {"cell": {"a": 6.888, "c": 18.47}, "sites": [["Na", "3a", 0, 0, 0], ["Na", "3a", 0, 0, 0.5012], ["Li", "3a", 0, 0, 0.2039], ["La", "3a", 0, 0, 0.7015], ["Cl", "9b", 0.0318, 0.3417, 0.27], ["Cl", "9b", 0.0407, 0.672, 0.7743]], "relaxed_in": "r²SCAN+rVV10", "before_relaxation": {"source": "a calculated one from the Alexandria database", "space_group": "R3", "cell": {"a": 7.014, "c": 18.838}, "sites": [["Na", "3a", 0, 0, 0], ["Na", "3a", 0, 0, 0.499], ["Li", "3a", 0, 0, 0.2043], ["La", "3a", 0, 0, 0.7008], ["Cl", "9b", 0.0383, 0.3437, 0.2713], ["Cl", "9b", 0.044, 0.6821, 0.7744]]}}, "notes_on_the_results": {"notes": ["Through its 6 Cl, Na1 shares a face with 1 Li, edges with 3 La, and corners with 6 Na (Na–Cl–Na 126 to 131°) and 3 Li. Through its 6 Cl, Na2 shares a face with 1 La, edges with 3 Li, and corners with 6 Na (Na–Cl–Na 126 to 131°) and 3 La. Through its 6 Cl, Li shares a face with 1 Na, edges with 3 Na, and corners with 3 Na and 6 La. Through its 6 Cl, La shares a face with 1 Na, edges with 3 Na, and corners with 3 Na and 6 Li.", "Another structure of this formula, one from the Materials Project in space group Fm-3m, lies 168 meV per atom above the crystal.", "No moments survive from a start with parallel spins.", "The band gap is direct, at Γ. The conduction bands are as low at the zone-boundary point k = (0.5, 0, 0.5), to within 0.01 eV. Here k is in the reciprocal axes of the conventional cell."], "on_the_method": {"known_error": "On compounds with a large volume per atom in our tests, it missed measured formation enthalpies by 0.06 eV per atom and volumes by 1.7% on average. Its competing phases and elements may have used any of our builds. Put on one zero, their energies agreed within 0.13 meV per atom in nine of ten, but about one magnetic run in fifty ended in another state."}}, "run_times": {"relaxation_and_ground_state": ["The learned potential PET-MAD, first guess at the structure, which DFT may not use (10 atoms): 11 s on 4 vCPUs (AMD EPYC).", "r²SCAN+rVV10 single point, 2 runs (10 atoms): 22 s (50 k-points, spin-polarised) and 25 s (196 k-points) on 4 vCPUs (Intel Xeon).", "r²SCAN+rVV10 relaxation (10 atoms, 50 k-points, 6 steps): 10 s on 16 vCPUs (Intel Xeon).", "r²SCAN+rVV10 single point with band energies, 2 runs (10 atoms, 50 k-points): 21 s (bands at 26 k-points) and 22 s (bands at 41 k-points) on 4 vCPUs (Intel Xeon).", "Together these used 9.4 vCPU-minutes."]}}